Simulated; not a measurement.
{"step": "Ti(N(CH3)2)2Cl2* + AlCl3* → Ti(N(CH3)2)2Cl* + AlCl4*", "face": "γ-TiAl(110)", "about": "Part of a network of reactions for the thermal atomic layer deposition of TiAl on itself. The slab was cut from the crystal at rev-vdW-DF2's lattice (a = 2.808, c = 4.064 Å), and is 8.4 Å thick, with its lowest 57% of atoms held and Al outermost. Its indices are those of the usual four-atom cell, whose a is √2 times that one. In rev-vdW-DF2 it had the lowest surface energy, by only 1 to 3%, of 8 endings of 5 low-index faces that aren't polar, each in its smallest cell, at chemical potentials midway between those of the film's equilibria with its two neighbouring solids. In rev-vdW-DF2's tests of this slab with Cl, CO and an adatom, a finer k-mesh than the energies' moved an energy of adsorption by up to 0.02 eV (1.3%), a wider cell (where the site was the same) by 0.02 eV (1.4%), and more held layers by 0.09 eV (6.0%), where the percentages are of those energies' mean size. The film is taken to be this form of the crystal, though it may grow in another, or be amorphous. The clean slab has no moment in rev-vdW-DF2, but r²SCAN+rVV10 has a magnetic state that is 5 meV an atom lower, which isn't used.", "method": "Plane-wave PAW DFT in our DFT code. rev-vdW-DF2 made the structures and vibrations, from starts that learned potentials proposed, and r²SCAN+rVV10, optB88-vdW and RPBE are single points on those structures. optB88-vdW is close kin to rev-vdW-DF2, so their agreement shows little, and RPBE has no dispersion, so it binds large fragments too weakly. A star marks what is adsorbed. Each fragment is alone in its cell on a clean face, where a film that grows is crowded and rough. Energies are electronic, with no zero-point energy unless they say so. The slab is Al64Ti48, with its lowest 64 atoms held, in a cell of 1.83 nm² by 27.5 Å, with a dipole correction. Its k-mesh is 2×2 shifted for structures and 2×2 shifted for energies, which are extrapolated from a Gaussian smearing of 0.2 eV. Each energy had a search for lower electronic states. rev-vdW-DF2's also tested for a magnet, and the other methods have spin only where it found one. Wavenumbers are with the slab held still, so by the reduced mass the stretch of a bond to one of its atoms is too low, by up to about half where that atom is much the lighter. Reactants and products are each at their lowest found, and apart, from runs that aren't among those timed here. For a metal complex that any cycle doses, a whole silane, H2, O2, O3 and N2O, that is only among the forms in which it lands from the gas. Atoms count as bonded within 1.22 times the sum of their covalent radii plus 0.1 Å, and hollows of different stacking aren't told apart.", "search": "The learned potential PET-MAD began 18 scans and 40 guesses with the bonds half made, and refined the lowest, which it also tried at 24 other places. Another learned potential climbed from 32 copies of the lowest tops. DFT tried 3 of the lowest paths, and a lower one may exist. Moves between sites and conformers are taken to be faster than the step. One calculator jumped between all these structures, which is the likely cause of any warning on its trajectory's energy.", "known_errors": ["Against 15 barriers of small molecules on Ru, Rh, Ir and NiAl, derived from measurements (three are those of functionals that match molecular beams, one of them RPBE), the mean absolute error was 0.41 eV (46% of the mean size) in rev-vdW-DF2, 0.50 (55%) in r²SCAN+rVV10, 0.35 (39%) in optB88-vdW and 0.16 (18%) in RPBE. On average rev-vdW-DF2 put the 7 from the gas 0.56 eV (77%) too low, the 5 splittings on the surface 0.29 eV (31%) too low and the 3 recombinations 0.28 eV (22%) too high. In rev-vdW-DF2, 29 differences between them of over 0.2 eV (0.87 on average) were 58% off, and 86% had the right sign. So rev-vdW-DF2 missed our pass mark (0.2 eV and 25%, with differences under 50% off and 85% right in sign). RPBE met it. Trends between faces are barely tested. No measured case had a halogen, a precursor or a large ligand, or was on Mo or a silicide.", "In all 26 whole reactions that were checked against tabulated enthalpies (of metal halides, carbonyls and RuO₄), all four methods put the way from the gaseous precursor to the film too far uphill, by a mean 1.6 to 1.9 eV a molecule (47% to 57% of the mean size). Their spread doesn't show this error, and how it's shared among the steps is unknown.", "A random 162 steps were searched again on PET-MAD alone, about three times as hard and from another seed. In rev-vdW-DF2 its top was over 0.1 eV lower (about 14% of a typical barrier) in 24, and that much higher in 11. Only 10 of the lower ones were converged saddles that lead to the products, and those were at most 0.5 eV lower.", "As a test of the program alone, VASP made r²SCAN+rVV10 single points on the same structures for 1099 steps of smaller fragments without spin. Its barriers differed from our DFT code's by a mean 0.004 eV (0.6% of their mean size), and by at most 0.03."], "outcome": "The top is a saddle that was converged on DFT's forces, with a negative curvature along its mode. DFT relaxations from its two sides gave the structures before and after it. Those could stop at 0.05 eV/Å, so either may be a shelf and no true minimum.", "reaction_energy_eV": {"rev-vdW-DF2": 0.51, "r²SCAN+rVV10": 0.54, "optB88-vdW": 0.53, "RPBE": 0.36, "range": "0.18 eV, 37% of their mean size (0.03 eV without RPBE)", "signs": "agree"}, "in_rev-vdW-DF2": {"apart": {"Ti(N(CH3)2)2Cl2*": "Ti to 4 Al and 1 Ti; N to 1 Al (×2); Cl to 1 Al (×2)", "AlCl3*": "Al to 4 Al and 1 Ti; Cl to 1 Al (×2)", "AlCl4*": "Al to 4 Al and 1 Ti; Cl to 1 Al (×4)", "Ti(N(CH3)2)2Cl*": "Ti to 4 Al and 1 Ti; N to 1 Al (×2)"}, "along_the_path": {"before": {"eV_against_the_top_on_the_structures_mesh": -0.29, "parting_Ti1–Cl20_Å": 2.44, "forming_Cl20–Al22_Å": 3.4, "bonded": "Ti to 4 Al and 1 Ti; N to 1 Al (×2); Cl to 1 Al (×5); Al to 4 Al and 1 Ti"}, "top": {"eV_against_the_top_on_the_structures_mesh": 0.0, "parting_Ti1–Cl20_Å": 3.12, "forming_Cl20–Al22_Å": 2.57, "bonded": "Ti to 4 Al and 1 Ti; N to 1 Al (×2); Cl to 1 Al (×5); Al to 4 Al and 1 Ti"}, "after": {"eV_against_the_top_on_the_structures_mesh": -0.55, "parting_Ti1–Cl20_Å": 4.46, "forming_Cl20–Al22_Å": 2.17, "bonded": "Ti to 4 Al and 1 Ti; N to 1 Al (×2); Cl to 1 Al (×3); Al to 4 Al and 1 Ti; Cl to 2 Al"}}, "at_the_top": {"bonds_to_the_slab_Å": {"Ti1–Al(s)": [2.73, 2.79, 3.05, 3.2], "Ti1–Ti(s)": [2.81], "N6–Al(s)": [2.0], "N15–Al(s)": [2.02], "Cl20–Al(s)": [2.37], "Cl21–Al(s)": [2.41], "Al22–Ti(s)": [2.75], "Al22–Al(s)": [2.83, 2.87, 2.91, 2.95], "Cl23–Al(s)": [2.42], "Cl24–Al(s)": [2.39], "Cl25–Al(s)": [2.36]}, "own_bonds_Å": {"Ti1–N6": 2.15, "C2–N6": 1.48, "N6–C7": 1.48, "Ti1–N15": 2.15, "C11–N15": 1.48, "N15–C16": 1.48, "Ti1–Cl21": 2.44, "Cl20–Al22": 2.57, "Al22–Cl23": 2.39, "Al22–Cl24": 2.39, "Al22–Cl25": 2.45}, "bader_charge_e": -3.15, "bader_charges_e": {"Ti1": 1.23, "C2": 0.3, "N6": -1.34, "C7": 0.28, "C11": 0.31, "N15": -1.35, "C16": 0.28, "Cl20": -0.84, "Cl21": -0.76, "Al22": 1.28, "Cl23": -0.86, "Cl24": -0.86, "Cl25": -0.86}, "work_function_eV": {"clean": 4.27, "with_it": 4.26}, "d_band_centre_of_the_bonded_atoms_when_clean_eV": 1.13, "largest_move_of_a_slab_atom_Å": 0.23, "structure_Å": "Ti1 0.00 0.00 1.65; C2 -0.58 -2.96 2.83; H3 -0.17 -3.99 2.84; H4 -0.72 -2.63 3.87; H5 -1.55 -3.03 2.32; N6 0.35 -2.08 2.09; C7 1.70 -2.43 2.56; H8 1.83 -2.15 3.62; H9 1.85 -3.53 2.49; H10 2.49 -1.94 1.98; C11 -2.83 -0.87 3.09; H12 -2.91 -1.89 2.69; H13 -2.37 -0.90 4.09; H14 -3.86 -0.49 3.20; N15 -2.09 0.03 2.17; C16 -2.49 1.40 2.54; H17 -2.10 2.14 1.83; H18 -2.15 1.66 3.55; H19 -3.60 1.49 2.52; Cl20 0.32 3.00 2.46; Cl21 2.22 0.58 2.47; Al22 0.05 5.38 1.54; Cl23 -2.13 5.01 2.44; Cl24 2.24 5.61 2.49; Cl25 -0.20 7.65 2.42; Ti(s) 0.03 0.29 -1.15; Al(s) -2.36 -0.46 0.22; Al(s) 0.14 2.80 0.11; Al(s) 0.01 -2.26 0.12; Al(s) 2.39 1.12 0.13; Ti(s) 0.16 5.27 -1.20; Al(s) -2.24 4.45 0.09; Al(s) 2.52 6.07 0.16; Al(s) 0.20 7.81 0.10"}}, "notes": ["Whatever has over nine atoms other than H is in a wider cell than the rest. Each energy is taken against its own cell's clean slab.", "Past the top further bonds part, to give Ti(N(CH3)2)2Cl* + AlCl3* + Cl*, so the path doesn't end at the equation's products, and any backward rate follows only from detailed balance."], "run_times": ["a search for a fragment's poses with the learned potential PET-MAD (133 atoms): 1,785 s on 16 vCPUs (AMD EPYC).", "a search for a step's saddles with the learned potential PET-MAD (137 atoms): 4,757 s on 16 vCPUs (Intel Xeon).", "rev-vdW-DF2 search for a saddle and its ends in our DFT code, with the learned potential PET-MAD choosing the steps, 2 runs (137 atoms): 856 to 2,282 s each on 16 vCPUs (AMD EPYC, Intel Xeon).", "rev-vdW-DF2 relaxation of a slab in our DFT code (112 atoms): 58 s on 16 vCPUs (AMD EPYC).", "rev-vdW-DF2 single point on a slab in our DFT code, with a search for lower electronic states, 3 runs (112 to 137 atoms): 32 to 1,388 s each on 16 vCPUs (AMD EPYC, Intel Xeon).", "r²SCAN+rVV10 single point on a slab in our DFT code, with a search for lower electronic states, 2 runs (112 to 137 atoms): 96 to 190 s each on 16 vCPUs (AMD EPYC).", "optB88-vdW single point on a slab in our DFT code, with a search for lower electronic states, 2 runs (112 to 137 atoms): 53 to 57 s each on 16 vCPUs (AMD EPYC).", "RPBE single point on a slab in our DFT code, with a search for lower electronic states, 2 runs (112 to 137 atoms): 35 to 49 s each on 16 vCPUs (AMD EPYC).", "searches for saddles and their ends with a learned potential, and not DFT (137 atoms): 37 s on one shared H100.", "rev-vdW-DF2 force constants of an adsorbate by finite differences in our DFT code, 5 runs (137 atoms): 791 to 3,500 s each on 16 vCPUs (AMD EPYC, Intel Xeon)."]}